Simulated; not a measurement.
{"formula": "LiRhO2", "space_group": "Fd-3m", "property": "dielectric response", "method": {"name": "r²SCAN perturbation theory, at 0 K", "program": "dft"}, "notes": ["The indices and the reflectance, at normal incidence, hold well below the gap and above the vibrations, and the polarisability is by Clausius and Mossotti's relation.", "Tensors have x along a and y in the plane of a and b, and a Born tensor is that of the atom at its site's listed position, with a row for each direction of the field.", "The listed frequencies are harmonic, at Γ and transverse, with each degenerate set given once. Stability away from Γ wasn't calculated.", "The remaining notes are on the crystal's structure and ground state.", "A real form can lie above another if it is made at high pressure or temperature. DFT can also misrank two forms, as r²SCAN puts rutile above anatase, and hcp Co above bcc.", "In our tests on compounds of Rh, Ir, Pd, Pt or Au with oxygen or a halogen, the gap in r²SCAN was typically 30 to 50% narrower than HSE06's, which may itself be too wide."], "values": {"static_permittivity": 23.7, "electronic_permittivity": 6.14, "ionic_permittivity": 17.6, "refractive_index": 2.48, "principal_refractive_indices": [2.478, 2.478, 2.478], "birefringence": 0.0, "reflectance_below_the_gap": 0.181, "electronic_polarisability_Å3_per_formula_unit": 5.74, "static_permittivity_tensor": [[23.7, 0, 0], [0, 23.7, 0], [0, 0, 23.7]], "electronic_permittivity_tensor": [[6.14, 0, 0], [0, 6.14, 0], [0, 0, 6.14]], "born_charges_e": [{"site": "Li", "mean": 1.39, "tensor": [[1.39, -0.2, -0.2], [-0.2, 1.39, -0.2], [-0.2, -0.2, 1.39]]}, {"site": "Rh", "mean": 2.78, "tensor": [[2.78, 0.7, 0.7], [0.7, 2.78, 0.7], [0.7, 0.7, 2.78]]}, {"site": "O", "mean": -2.08, "tensor": [[-2.08, 0.26, 0.26], [0.26, -2.08, 0.26], [0.26, 0.26, -2.08]]}], "infrared_active_frequencies_cm-1": [135, 255, 299, 473, 501], "permittivity_that_each_adds": [10.5, 1.43, 2.77, 1.95, 0.96], "other_optical_frequencies_cm-1": [172, 232, 255, 301, 320, 386, 411, 439, 441, 466, 469, 527, 531, 538], "highest_polar_longitudinal_frequency_cm-1": 621}, "structure": {"origin_choice": 2, "cell": {"a": 8.479}, "sites": [["Li", "16c", 0, 0, 0], ["Rh", "16d", 0.5, 0.5, 0.5], ["O", "32e", 0.2571, 0.2571, 0.2571]], "relaxed_in": "r²SCAN", "starting_structure": "a calculated one from the Materials Project"}, "ground_state": {"method": "r²SCAN", "program": "dft", "energy_above_hull_meV_per_atom": 8, "magnetic_order": "none"}, "notes_on_the_results": {"notes": ["Of the 17.6 that the ions add to the mean permittivity, 10.5 comes from the vibration at 135 cm⁻¹ (kinetic energy 96% Li), 2.77 from that at 299 cm⁻¹ (49% Li, 28% O and 23% Rh) and 1.95 from that at 473 cm⁻¹ (66% O and 25% Rh). The polar vibrations' mean frequency, weighted by what each adds and taken over inverse squares, is 166 cm⁻¹.", "The lowest optical vibration's kinetic energy is 96% Li, and the highest one's 100% O.", "The structure's symmetry forbids piezoelectricity.", "The remaining notes are on the crystal's structure and ground state.", "The crystal lies 8 meV per atom above another structure of this formula, a measured one (COD 1008161) in space group R-3m."], "on_the_method": {"known_error": "In our tests against measurements, in r²SCAN, electronic permittivities over 5, in transition metals' compounds, were typically 16% too high (12 crystals), and static ones from 20 to 40 were 16% off (20, mostly measured at room temperature)."}}, "run_times": {"this_property": ["r²SCAN DFPT Γ-point phonons, permittivity and Born charges with their ground state (16 atoms, 5×5×5 k-mesh, further k-points of its own for the field's response): 34 s on 16 vCPUs (Intel Xeon).", "r²SCAN DFPT Γ-point phonons with their ground state (16 atoms, 7×7×7 k-mesh): 57 s on 16 vCPUs (Intel Xeon).", "Together these used 24 vCPU-minutes."]}}